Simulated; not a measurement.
{"formula": "Y2RhGe3", "space_group": "Pmm2", "property": "relaxed structure and formation energy", "method": {"name": "r²SCAN", "program": "dft", "known_error": "On alloys and other crystals with few anions or none in our tests, it missed measured formation enthalpies by 0.05 eV per atom and volumes by 1.5% on average. Its competing phases and elements may have used any of our builds. Put on one zero, their energies agreed within 0.13 meV per atom in nine of ten, but about one magnetic run in fifty ended in another state."}, "notes": ["A learned potential took the relaxation's first steps, and DFT finished it. No distortion of lower symmetry was looked for, except any that an order of spins or orbitals brings, so the crystal may be unstable against one.", "The hull is built from a list of measured and predicted phases of these elements, in the same method. Most of those were relaxed by a learned potential and then loosely by DFT, which in a few left the potential's cell as it was.", "In our tests the cohesive energies of 22 transition metals missed by 0.4 eV per atom on average, and a compound carries its elements' errors in proportion.", "The states at the Fermi level are averaged over about 0.1 eV.", "A label such as Y1 counts that element's sites, in the structure's order.", "The formation energy is relative to hcp Y (ferromagnetic in r²SCAN, unlike the real metal; the moments lower that metal by about 40 meV per Y atom), fcc Rh and diamond Ge."], "structure": {"cell": {"a": 3.969, "b": 4.329, "c": 7.157}, "sites": [["Y", "1a", 0, 0, 0], ["Y", "1b", 0, 0.5, 0.4861], ["Rh", "1c", 0.5, 0, 0.3149], ["Ge", "1c", 0.5, 0, 0.6494], ["Ge", "1d", 0.5, 0.5, 0.1647], ["Ge", "1d", 0.5, 0.5, 0.8227]], "relaxed_in": "r²SCAN", "before_relaxation": {"source": "a guess, made by putting other elements into another crystal's structure, and relaxing or resizing it with learned potentials", "space_group": "Pmm2", "cell": {"a": 3.937, "b": 4.311, "c": 7.187}, "sites": [["Y", "1a", 0, 0, 0], ["Y", "1b", 0, 0.5, 0.4838], ["Rh", "1c", 0.5, 0, 0.315], ["Ge", "1c", 0.5, 0, 0.649], ["Ge", "1d", 0.5, 0.5, 0.1636], ["Ge", "1d", 0.5, 0.5, 0.8228]]}}, "values": {"formation_energy_eV_per_atom": -0.843, "energy_above_hull_meV_per_atom": 80, "cohesive_energy_eV_per_atom": 5.06, "band_gap_eV": 0.0, "states_at_fermi_level_per_eV_per_atom": 0.45, "unenhanced_sommerfeld_coefficient_mJ_per_K2_per_mol_of_atoms": 1.05, "density_g_per_cm3": 6.73, "volume_Å3_per_atom": 20.49, "magnetic_order": "none", "dimensions_of_bonding": 3, "is_polar": true, "nearest_neighbours_Å": {"Rh–Ge": 2.39, "Ge–Ge": 2.45, "Y–Rh": 3.0, "Y–Ge": 3.04}, "neighbours": {"Y1": "2 Rh at 3.00 Å and 10 Ge (4 at 3.16 and 6 at 3.20 Å)", "Y2": "8 Ge (2 at 3.04, 2 at 3.12 and 4 at 3.16 Å) and 4 Rh at 3.18 Å", "Rh": "3 Ge (1 at 2.39 and 2 at 2.42 Å) and 6 Y (2 at 3.00 and 4 at 3.18 Å)", "Ge1": "1 Rh at 2.39 Å, 2 Ge at 2.49 Å and 6 Y (4 at 3.16 and 2 at 3.20 Å)", "Ge2": "2 Rh at 2.42 Å, 1 Ge at 2.45 Å and 6 Y (2 at 3.04 and 4 at 3.16 Å)", "Ge3": "3 Ge (1 at 2.45 and 2 at 2.49 Å) and 6 Y (2 at 3.12 and 4 at 3.20 Å)"}, "shortest_distances_of_other_pairs_Å": {"Y–Y": 3.97, "Rh–Rh": 3.97}, "lowest_mixture_of_other_formulas": [{"formula": "YRhGe2", "space_group": "Immm", "share_of_atoms": 0.667, "formation_energy_eV_per_atom": -0.895, "structure_is_by_analogy": true}, {"formula": "YGe", "space_group": "Cmcm", "share_of_atoms": 0.333, "formation_energy_eV_per_atom": -0.977, "structure_is_from": "the Materials Project"}], "energy_above_that_mixture_meV_per_atom": 80}, "notes_on_the_results": {"notes": ["Another structure of this formula, one built by analogy in space group P6_3/mmc, lies 71 meV per atom below the crystal. That structure has a formation energy of −0.914 eV per atom and 20.1 Å³ per atom, and is listed with 24 atoms in its primitive cell. On its own mesh of k-points, that structure's gap is zero in r²SCAN.", "The relaxed crystal is itself among the listed phases, one built by analogy with a form of Ce₂RhGe₃.", "No lower state came from starting with parallel or opposed spins."]}, "run_times": {"relaxation_and_ground_state": ["The learned potential PET-MAD, first guess at the structure, which DFT may not use (6 atoms): 10 s on 4 vCPUs (Intel Xeon).", "r²SCAN single point, 13 runs: from 9 s (6 atoms, 294 k-points, light settings) to 59 s (12 atoms, 144 k-points, spin-polarised, light settings) on 4 vCPUs (Intel Xeon), summing to 6.3 min.", "r²SCAN relaxation (6 atoms, 300 k-points, 5 steps): 25 s on 4 vCPUs (Intel Xeon).", "r²SCAN relaxation (6 atoms, 720 k-points, 3 steps): 7 s on 16 vCPUs (AMD EPYC).", "r²SCAN single point with band energies (6 atoms, 336 k-points, bands at 296 k-points): 12 s on 16 vCPUs (Intel Xeon).", "Together these used 33 vCPU-minutes."]}}